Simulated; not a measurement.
{"material": "P-31m Ta₂N(11-2-1) on P-3m1 Ta₂C(01-11)", "family": "joints between two conductors", "design": {"substrate": "Ta2C", "film": "Ta2N", "fit": 1}, "method": "One abrupt interface between two stoichiometric slabs in vacuum, at 0 K, with the film strained to the substrate. Indices are on the axes of each space group's standard setting. Each crystal was relaxed beforehand in r²SCAN+rVV10 in VASP. The learned potential PET-MAD ranked its faces and endings, and with D3 chose the arrangement, and but for magnetic metals and some other magnets set the film's thinning and inner displacements and each slab's far face, which DFT holds as they are. r²SCAN+rVV10 in our DFT code (PAW, 480 eV, dipole correction) relaxed up to 6 Å on each side of the interface, and the same atoms of each slab alone, for up to three pairs of endings. The values are those of the pair with the highest work of separation less the cost of its two cuts, which is the potential's less what the bare slabs gain in DFT.", "check_against_measurements": {"summary": "The works were compared with published values for 30 pairs. The 6 pairs of solid elements, whose values rest on estimated surface energies, were 0.27 J/m² off (root mean square), but the 24 of a metal on a carbide, nitride or boride, mostly measured as liquid drops and then raised by 28% (the median by which the solid metals' calculated surface energies exceed their liquids' measured surface tensions), were 1.3 J/m² too high on average, and their differences hardly beat predicting none (1.15 against 1.26 J/m²). The work functions of 41 faces, nearly all of elements, were 0.31 eV off, and 0.11 eV too low on average. Works between other compounds, and the distance, are unchecked. About a fifth of the library was added after this comparison: most of its magnets, ordered alloys and semimetals, every crystal of over 24 atoms, and those with Pr, Nd or a noble gas.", "properties": {"work of separation": {"bar": "missed, with an error in a change of 1.18 J/m², against a bar of 0.45 and 1.44 for predicting no change", "least_change_taken_as_resolved": "1.45 J/m²"}, "contact potential": {"bar": "missed, with an error in a change of 0.41 eV, against a bar of 0.30 and 0.82 for predicting no change", "least_change_taken_as_resolved": "0.45 eV"}}}, "warnings": ["Nothing tests how far the two crystals would react in time, or whether this interface could be grown. Other faces, endings or oxygen contents can give very different values."], "substrate": {"formula": "Ta2C", "space_group": "P-3m1", "lattice_lengths_A": [3.103, 3.103, 4.935], "face": "(01-11)", "cells_in_the_ending": 1, "outer_planes_before_relaxing": "TaC, Ta at 0.4 Å, TaC at 2.5 Å, Ta at 2.7 Å", "on_the_relaxed_bare_face": "each element's outermost atom lies at a depth of 0.0 Å for C and 0.1 Å for Ta", "bare_work_function_eV": 4.58}, "film": {"formula": "Ta2N", "space_group": "P-31m", "lattice_lengths_A": [5.279, 5.279, 4.923], "face": "(11-2-1)", "cells_in_the_ending": 1, "outer_planes_before_relaxing": "Ta₃N₂, Ta₃ at 0.4 Å, N at 1.3 Å, Ta₃N₂ at 2.4 Å", "on_the_relaxed_bare_face": "each element's outermost atom lies at a depth of 0.0 Å for N and 0.1 Å for Ta", "note": "The lattice lengths are the unstrained crystal's, and the bare levels the strained film's.", "bare_work_function_eV": 4.36}, "fit": "1 cell of Ta₂N(11-2-1) on 3 of Ta₂C(01-11), with [1-21-3] along [10-1-1], in 52.3 Å² and 90 atoms; the film is strained by +1.8% and +0.6% in the plane and −0.7% along its normal", "values": {"work_of_separation_J_per_m2": 5.62, "shortest_distance_across_A": 2.15, "contact_potential_eV": -0.22}, "standard_errors": {"work_of_separation_J_per_m2": 0.05, "contact_potential_eV": 0.07, "shortest_distance_across_A": 0.01}, "definitions": {"work_of_separation_J_per_m2": "The energy to part the interface into two relaxed slabs, with the film still strained.", "shortest_distance_across_A": "The shortest distance between an atom of the substrate and one of the film.", "contact_potential_eV": "The film's work function less the substrate's, on the bare faces that join.", "standard_errors": "Rough allowances for tied endings, a field in a slab, charge in r²SCAN's bands or a semimetal's gap on the k-mesh. They aren't statistical, and leave out the method's own error."}, "search": ["the learned potential PET-MAD, with D3's dispersion, relaxed 32 placings of 2 pairs of endings, and has a work of separation of 6.02 J/m² for this one", "Ta₂C ends, before relaxing and in one cell of its face, in TaC, Ta at 0.4 Å, TaC at 2.5 Å, Ta at 2.7 Å", "Ta₂N ends, before relaxing and in one cell of its face, in Ta₃N₂, Ta₃ at 0.4 Å, N at 1.3 Å, Ta₃N₂ at 2.4 Å"], "other_endings": ["in the same DFT with Ta₂N ending in N, Ta₃N₂ at 1.1 Å, Ta₃ at 1.3 Å, N at 2.3 Å, which ranks 0.13 J/m² behind: contact potential −0.35 eV and work of separation 5.51 J/m², with a bare work function of 4.23 eV for Ta₂N and N–Ta nearest across (its joined cell's furthest atom, of C, moved 0.13 Å)", "another pair of endings ties with the first, in this ranking or in the potential's alone, so its values could have come first"], "bonding": "shortest distance across 2.15 Å (N–Ta, the film's atom first); contacts within 1.17 times their covalent radii and 0.7 Å of both atoms' shortest: N–Ta 3.8 per nm² at 2.15 Å, Ta–C 5.7 per nm² at 2.18–2.19 Å, Ta–Ta 9.6 per nm² at 2.96–3.14 Å", "structure": {"cell_A": [[4.654, 5.619, 0.0], [-4.654, 5.619, 0.0], [0.0, 0.0, 35.84]], "symbols": "Ta C Ta Ta C Ta Ta C Ta Ta C Ta Ta C Ta Ta C Ta Ta C Ta Ta C Ta Ta C Ta Ta C Ta Ta C Ta Ta C Ta Ta C Ta Ta C Ta Ta C Ta N Ta Ta Ta N N Ta Ta Ta N Ta Ta Ta N N Ta Ta Ta N Ta Ta Ta N N Ta Ta Ta N Ta Ta Ta N N Ta Ta Ta N Ta Ta Ta N N Ta Ta Ta", "substrate_atoms": 45, "positions_from_the_learned_potential_A": [[1.55, 6.68, 6.97], [-3.1, 5.23, 6.93], [-0.0, 9.36, 7.23], [-3.1, 5.38, 9.23], [-0.0, 9.48, 9.35], [1.55, 7.95, 9.53], [-0.0, 9.72, 11.53], [1.55, 8.19, 11.72], [-0.0, 6.66, 11.91], [1.56, 8.43, 13.9], [0.0, 6.9, 14.08], [-0.0, 10.99, 14.26], [-0.0, 7.13, 16.25], [-1.55, 5.6, 16.43], [-3.12, 4.07, 16.61], [-1.55, 6.68, 6.97], [3.1, 5.23, 6.93], [1.55, 3.74, 7.23], [3.1, 5.38, 9.23], [1.55, 3.86, 9.35], [-1.55, 7.95, 9.53], [1.55, 4.1, 11.53], [-1.55, 8.19, 11.72], [-3.1, 6.66, 11.91], [-1.55, 8.43, 13.91], [-3.1, 6.9, 14.08], [1.55, 5.37, 14.26], [-3.1, 7.12, 16.25], [-0.0, 11.22, 16.43], [3.1, 4.07, 16.59], [0.0, 1.06, 6.97], [0.0, 5.23, 6.93], [-1.55, 3.74, 7.23], [0.0, 5.38, 9.23], [-1.55, 3.86, 9.35], [-0.0, 2.33, 9.53], [-1.55, 4.1, 11.53], [-0.0, 2.57, 11.72], [3.1, 6.66, 11.91], [-0.0, 2.81, 13.9], [3.1, 6.9, 14.08], [-1.55, 5.36, 14.26], [3.11, 7.12, 16.27], [1.56, 5.6, 16.43], [0.02, 4.07, 16.61], [-1.55, 7.01, 28.91], [-1.55, 8.85, 28.13], [0.1, 3.28, 27.97], [1.45, 8.91, 27.97], [1.57, 4.79, 28.15], [-0.03, 10.41, 28.15], [3.1, 6.26, 27.7], [-3.12, 6.32, 27.85], [0.02, 6.32, 27.85], [-1.55, 2.63, 26.84], [-1.55, 4.62, 25.93], [-0.02, 10.26, 25.85], [1.57, 4.64, 25.85], [-3.1, 6.14, 25.71], [-0.01, 6.14, 25.71], [-1.55, 7.67, 25.5], [1.55, 7.62, 25.51], [-0.01, 2.0, 25.51], [3.1, 3.95, 24.52], [3.11, 5.87, 23.56], [-0.0, 5.85, 23.56], [-3.1, 5.86, 23.56], [1.54, 7.38, 23.37], [0.01, 1.76, 23.37], [-1.55, 3.28, 23.18], [1.54, 3.29, 23.2], [-0.0, 8.91, 23.2], [-1.55, 5.2, 22.23], [-1.55, 7.13, 21.26], [0.0, 1.51, 21.25], [1.55, 7.12, 21.26], [1.57, 3.02, 21.06], [-0.01, 8.64, 21.06], [3.1, 4.55, 20.89], [-3.1, 4.52, 20.89], [-0.0, 4.53, 20.89], [3.1, 6.48, 19.92], [-1.55, 2.79, 18.97], [0.04, 8.37, 18.94], [1.51, 2.75, 18.93], [-3.11, 4.31, 18.75], [0.01, 4.31, 18.75], [-1.55, 5.83, 18.6], [1.55, 5.82, 18.58], [0.01, 0.2, 18.59]], "relaxed_positions_A": [[1.55, 6.68, 6.97], [-3.1, 5.23, 6.93], [-0.0, 9.36, 7.23], [-3.1, 5.38, 9.23], [-0.0, 9.48, 9.35], [1.55, 7.95, 9.53], [0.0, 9.72, 11.53], [1.55, 8.19, 11.72], [0.0, 6.66, 11.91], [1.55, 8.45, 13.9], [-0.0, 6.91, 14.07], [-0.0, 10.99, 14.25], [-0.01, 7.13, 16.24], [-1.55, 5.6, 16.42], [-3.12, 4.08, 16.59], [-1.55, 6.68, 6.97], [3.1, 5.23, 6.93], [1.55, 3.74, 7.23], [3.1, 5.38, 9.23], [1.55, 3.86, 9.35], [-1.55, 7.95, 9.53], [1.55, 4.1, 11.53], [-1.55, 8.19, 11.72], [-3.1, 6.66, 11.91], [-1.55, 8.45, 13.91], [-3.1, 6.91, 14.07], [1.55, 5.37, 14.25], [-3.1, 7.13, 16.24], [0.01, 11.23, 16.41], [3.1, 4.08, 16.57], [0.0, 1.06, 6.97], [0.0, 5.23, 6.93], [-1.55, 3.74, 7.23], [0.0, 5.38, 9.23], [-1.55, 3.86, 9.35], [-0.0, 2.33, 9.53], [-1.55, 4.1, 11.53], [0.0, 2.57, 11.72], [3.1, 6.66, 11.91], [-0.0, 2.83, 13.9], [3.1, 6.92, 14.08], [-1.55, 5.37, 14.25], [3.1, 7.14, 16.28], [1.54, 5.61, 16.41], [0.02, 4.08, 16.59], [-1.55, 7.03, 28.91], [-1.54, 8.87, 28.12], [0.1, 3.3, 27.97], [1.46, 8.93, 27.97], [1.58, 4.81, 28.15], [-0.02, 10.43, 28.14], [3.1, 6.28, 27.7], [-3.12, 6.34, 27.85], [0.02, 6.34, 27.85], [-1.55, 2.65, 26.84], [-1.55, 4.64, 25.92], [-0.02, 10.28, 25.85], [1.57, 4.66, 25.85], [-3.1, 6.16, 25.71], [-0.01, 6.16, 25.71], [-1.55, 7.69, 25.5], [1.55, 7.64, 25.51], [-0.01, 2.02, 25.51], [3.1, 3.97, 24.52], [3.11, 5.89, 23.56], [0.0, 5.87, 23.56], [-3.1, 5.88, 23.56], [1.54, 7.4, 23.36], [0.02, 1.79, 23.36], [-1.55, 3.29, 23.18], [1.54, 3.31, 23.19], [0.01, 8.93, 23.19], [-1.55, 5.22, 22.22], [-1.55, 7.15, 21.28], [0.0, 1.51, 21.25], [1.55, 7.13, 21.25], [1.56, 3.04, 21.05], [-0.0, 8.65, 21.05], [3.1, 4.55, 20.87], [-3.1, 4.56, 20.89], [-0.01, 4.56, 20.89], [3.1, 6.48, 19.91], [-1.55, 2.79, 18.95], [0.05, 8.37, 18.93], [1.5, 2.75, 18.93], [-3.1, 4.31, 18.73], [-0.0, 4.31, 18.73], [-1.55, 5.85, 18.59], [1.56, 5.82, 18.58], [-0.0, 0.2, 18.58]], "largest_force_eV_per_A": 0.068}, "run_times": ["structure search with the learned potential PET-MAD and D3 (90 atoms): 161 s on 16 vCPUs (AMD EPYC).", "r²SCAN+rVV10 relaxation of a slab in our DFT code, 5 runs (45 to 90 atoms): 28 to 177 s each on 16 vCPUs (AMD EPYC).", "r²SCAN+rVV10 single point of a slab in our DFT code, 5 runs (45 to 90 atoms): 66 to 231 s each on 16 vCPUs (AMD EPYC, Intel Xeon)."]}